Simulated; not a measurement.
{"formula": "FeGeAsO", "space_group": "P4/nmm", "property": "relaxed structure and formation energy", "method": {"name": "r²SCAN+rVV10", "program": "dft", "known_error": "On layered crystals in our tests, it missed measured formation enthalpies by 0.08 eV per atom and volumes by 1.9% on average. Its competing phases and elements may have used one too. Put on one zero, their energies agreed within 0.13 meV per atom in nine of ten, but about one magnetic run in fifty ended in another state."}, "notes": ["The hull is built from a list of measured and predicted phases of these elements, in the same method. Most of those were relaxed by a learned potential and then loosely by DFT, which in a few left the potential's cell as it was.", "In our tests the cohesive energies of 22 transition metals missed by 0.4 eV per atom on average, and a compound carries its elements' errors in proportion.", "The states at the Fermi level are averaged over about 0.1 eV.", "Our list of phases has no other structure of this formula, so none was compared.", "r²SCAN+rVV10 can give a metal moments that are too large, or that the real one lacks, and can choose the wrong order."], "caution": "Some of these results are doubtful; see the notes after them.", "values": {"formation_energy_eV_per_atom": -0.333, "energy_above_hull_meV_per_atom": 460, "cohesive_energy_eV_per_atom": 4.06, "band_gap_eV": 0.0, "states_at_fermi_level_per_eV_per_atom": 0.25, "unenhanced_sommerfeld_coefficient_mJ_per_K2_per_mol_of_atoms": 0.6, "density_g_per_cm3": 4.84, "volume_Å3_per_atom": 18.84, "magnetic_order": "antiferromagnetic", "kind_of_order_is_decided_in_this_method": true, "net_moment_μB_per_formula_unit": 0.0, "dimensions_of_bonding": 3, "is_polar": false, "nearest_neighbours_Å": {"Fe–O": 2.06, "Ge–As": 2.54}, "neighbours": {"Fe": "4 O at 2.06 Å, 4 Fe at 2.91 Å and 1 As at 2.98 Å", "Ge": "4 As at 2.54 Å and 4 Ge at 2.91 Å [GeAs₄ tetrahedron]", "As": "4 Ge at 2.54 Å and 1 Fe at 2.98 Å", "O": "4 Fe at 2.06 Å"}, "lowest_mixture_of_other_formulas": [{"formula": "FeAs2", "space_group": "Pnnm", "share_of_atoms": 0.375, "formation_energy_eV_per_atom": -0.171, "structure_is_from": "the Materials Project"}, {"formula": "GeO2", "space_group": "P4_2/mnm", "share_of_atoms": 0.375, "formation_energy_eV_per_atom": -1.903, "structure_is_from": "the Materials Project"}, {"formula": "Fe3Ge", "space_group": "Pm-3m", "share_of_atoms": 0.167, "formation_energy_eV_per_atom": -0.092, "structure_is_from": "the Materials Project"}, {"formula": "Ge", "share_of_atoms": 0.083}], "energy_above_that_mixture_meV_per_atom": 460}, "structure": {"origin_choice": 2, "cell": {"a": 4.118, "c": 8.888}, "sites": [["Fe", "2c", 0.25, 0.25, 0.4969], ["Ge", "2a", 0.75, 0.25, 0], ["As", "2c", 0.25, 0.25, 0.8326], ["O", "2b", 0.75, 0.25, 0.5]], "relaxed_in": "r²SCAN+rVV10", "before_relaxation": {"source": "a calculated one from the Open Quantum Materials Database", "space_group": "P4/nmm", "origin_choice": 2, "cell": {"a": 4.184, "c": 8.896}, "sites": [["Fe", "2c", 0.25, 0.25, 0.4894], ["Ge", "2a", 0.75, 0.25, 0], ["As", "2c", 0.25, 0.25, 0.8342], ["O", "2b", 0.75, 0.25, 0.5]]}}, "notes_on_the_results": {"notes": ["DFT reaches this structure both by itself and after a learned potential has taken the relaxation's first steps. No distortion of lower symmetry was looked for, except any that an order of spins or orbitals brings, so the crystal may be unstable against one.", "In a separate calculation of its elastic constants at 0 K, a strain lowered the structure's energy, so it came out mechanically unstable. These values are for it undistorted.", "Through its 1 As and 4 O, Fe shares edges with 4 Fe, and corners with 4 Fe (Fe–O–Fe 178°) and 4 Ge. Through its 4 As, Ge shares edges with 4 Ge, and corners with 4 Fe and 4 Ge (Ge–As–Ge 108°).", "The formation energy is relative to ferromagnetic bcc Fe, diamond Ge, grey As and O₂ molecules.", "In its magnetic order, a distortion strains the crystal by up to 0.4%, which is averaged out in the structure that is given.", "Its electrons could fill whole bands, but these overlap the next by at least 1.06 eV."]}, "run_times": {"relaxation_and_ground_state": ["The learned potential PET-OMat, first guess at the structure, which DFT may not use (8 atoms): 10 s on 4 vCPUs (Intel Xeon).", "r²SCAN+rVV10 single point, 8 runs (8 atoms): from 11 s (64 k-points, spin-polarised) to 23 s (392 k-points, spin-polarised, light settings) on 4 vCPUs (AMD EPYC), summing to 2.3 min.", "r²SCAN+rVV10 single point, 9 runs (spin-polarised): from 9 s (16 atoms, 147 k-points, light settings) to 26 s (32 atoms, 96 k-points, light settings) on 16 vCPUs (AMD EPYC), summing to 2.4 min.", "r²SCAN+rVV10 relaxation, 7 runs (spin-polarised): from 10 s (8 atoms, 100 k-points, 5 steps) to 36 s (16 atoms, 288 k-points, 6 steps) on 16 vCPUs (AMD EPYC), summing to 2.4 min.", "r²SCAN+rVV10 single point (8 atoms, 294 k-points, spin-polarised, light settings): 43 s on 4 vCPUs (AMD EPYC).", "r²SCAN+rVV10 single point (16 atoms, 196 k-points, spin-polarised, light settings): 20 s on 16 vCPUs (AMD EPYC).", "r²SCAN+rVV10 single point with band energies (16 atoms, 288 k-points, bands at 143 k-points, spin-polarised): 44 s on 16 vCPUs (AMD EPYC).", "Together these used 1.8 vCPU-hours."]}}